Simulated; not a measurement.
{"formula": "Li2TaNbO6", "space_group": "P4mm", "property": "point defect", "of": {"defect": "O vacancy", "site": ["O", "1a", 0, 0, 0.7101]}, "method": {"name": "HSE06 supercell at one k-point, with the atoms held where r²SCAN left them after a search in PBEsol, and corrected for its size", "program": "VASP 6.6.1, with our DFT code for the band gap and the permittivities, and pydefect 0.10.1 for the correction", "known_error": "Seven anion vacancies' levels were 0.5 eV from measured ones on average."}, "notes": ["The remaining notes are on the crystal's structure and ground state.", "The gap in r²SCAN is typically 20 to 30% too narrow, by our tests."], "caution": "Some of these results are doubtful; see the notes after them.", "values": {"host_band_gap_eV": 3.54, "stable_charges": [2, 1, 0], "further_charges_may_be_stable": true, "transition_levels": [{"charges": "+2/+1", "above_valence_band_eV": 3.5, "below_conduction_band_eV": 0.04, "kind": "shallow donor"}, {"charges": "+1/0", "above_valence_band_eV": 3.54, "below_conduction_band_eV": 0.0, "kind": "shallow donor"}]}, "structure": {"cell": {"a": 5.526, "c": 4.07}, "sites": [["Li", "2c", 0.5, 0, 0], ["Ta", "1a", 0, 0, 0.2643], ["Nb", "1b", 0.5, 0.5, 0.2705], ["O", "1a", 0, 0, 0.7101], ["O", "1b", 0.5, 0.5, 0.7084], ["O", "4d", 0.25, 0.25, 0.1854]], "relaxed_in": "r²SCAN", "starting_structure": "a calculated one from the Alexandria database"}, "ground_state": {"method": "r²SCAN", "program": "our DFT code", "energy_above_hull_meV_per_atom": 91, "magnetic_order": "none"}, "notes_on_the_results": {"notes": ["The perfect crystal gains by a distortion that a defect or a carrier set off in another calculation, so it is probably unstable at 0 K, and these numbers are for the undistorted form.", "Charges from +2 to 0 were calculated, in a supercell of 80 atoms whose images lie 11.1 Å apart. There, at one mean-value k-point, away from Γ, VASP relaxed eight defect structures with PBEsol, and then, with r²SCAN, the best at each charge that the defect held. A relaxation stops, often at its first step in the second functional, once it is predicted to gain under 4 meV more in the first or 8 meV in the second, and that gain is counted. One that runs out of steps may have up to 50 meV left. The size correction (after Kumagai and Oba) uses a static permittivity of 12 to 40 by axis. Of three sites it is on the one that is lowest at a charge of +2, by 0.09 and 0.85 eV in PBEsol. Its other charges were started only there, and on another site its levels may differ.", "VASP then ran HSE06 on two of the defect's structures and on the perfect cell, with the atoms held. Those are the states that were stable in r²SCAN or might become so, and the hybrid hasn't tested any other charge. The valence-band top is the perfect cell's highest level, moved by r²SCAN's step from its k-point to the true top, and the gap of 3.5 eV is HSE06's by our DFT code. These values leave out spin–orbit coupling, which hardly changes the ground state's gap.", "As the Fermi level rises through the gap, the defect's charge goes from +2 to +1, then 0. (+2/+1) is shallow: no deeper state of its electron was found, and a hydrogen-like model with a calculated band mass of 0.51 free-electron masses binds it by roughly 0.04 eV. (+1/0) is shallow: no deeper state of its electron was found, and a hydrogen-like model with a calculated band mass of 0.51 free-electron masses binds it by under 0.01 eV. No negative state was found to be stable in the gap.", "Counting from the valence-band top, the study from r²SCAN's energies, in the same gap, has (+2/+1) shallow, about 0.04 eV from the conduction-band bottom by a hydrogen-like model; (+1/0) shallow, under 0.01 eV from the conduction-band bottom by a hydrogen-like model.", "At a charge of +2, its nearest Ta (at first 1.81 Å away) moves about 0.65 Å outwards.", "In HSE06 some of the charge is in a band at a charge of +1, so that state is left out.", "No run was made at a negative charge, since the search stops where PBEsol shows no level of the defect's own for more electrons, so such a state isn't ruled out.", "These further numbers aren't settled. A state at a charge of +1 isn't counted, since some of the charge is in a band. If it is counted, then by HSE06's own states, at +2 and +1, (+2/+1) lies 0.04 eV below the conduction-band bottom. The energy of so spread an electron depends on the cell. At its one k-point, the perfect crystal's lowest empty level lies 0.26 eV above the conduction-band bottom, and the electron gains up to 0.13 eV by exchange with itself.", "A shallow level's depth isn't the hybrid's own, since the model takes its mass and permittivity from the study in r²SCAN. In such a compound of Nb and Ta, HSE06's gap may be too wide as well as too narrow, and the levels' depths err with it."]}, "run_times": {"this_property": ["Our DFT code, r²SCAN single point (10 atoms, 72 k-points): 7 s on 4 vCPUs (AMD EPYC).", "Our DFT code, HSE06 single point with band energies (10 atoms, 64 k-points, bands at 2 k-points): 29 s on 16 vCPUs (AMD EPYC).", "Our DFT code, r²SCAN single point with band energies (10 atoms, 224 k-points, bands at 4 k-points): 12 s on 4 vCPUs (AMD EPYC).", "Our DFT code, r²SCAN DFPT Γ-point phonons, permittivity and Born charges with their ground state (10 atoms, 175 k-points, further k-points of its own for the field's response): 22 s on 16 vCPUs (AMD EPYC).", "pydefect, finite-size charge corrections, 10 runs: 2 to 3 s each on 4 vCPUs, summing to 24 s.", "Its runs, timed or not, include those on the perfect crystal, and the semilocal search for the defect's structures."]}}